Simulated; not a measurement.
{"series": "MoO2Br2* + H* → MoO2Br* + HBr* on tetragonal MoSi₂(112)", "what_changes": "the layer that covers the face", "about": "These values are gathered from the members' own records, and the series may have further members that aren't given here. A pair of members is compared in the methods that have both. The methods disagree on it if two put it in opposite orders, each by more than any stated margin, and it's otherwise too close to tell if one is within that margin. Signs are counted likewise. A percentage is null where the mean size is within the margin. Agreement between methods doesn't show that they're right.", "quantities": [{"quantity": "the top above the reactants, in eV", "methods_and_checks": ["Plane-wave PAW DFT. rev-vdW-DF2 made the structures and vibrations, from starts that learned potentials proposed, and r²SCAN+rVV10, optB88-vdW and RPBE are single points on those structures. optB88-vdW is close kin to rev-vdW-DF2, so their agreement shows little. RPBE has no dispersion, so it binds large fragments too weakly, to the slab and to each other. A star marks what is adsorbed. Energies are electronic, with no zero-point energy unless they say so. PET-MAD ran with D3 dispersion. A covered cell keeps its whole layer, and no barrier to getting through that is counted. Against 15 barriers of small molecules on Ru, Rh, Ir and NiAl, derived from measurements (three are those of functionals that match molecular beams, one of them RPBE), the mean absolute error was 0.41 eV (46% of the mean size) in rev-vdW-DF2, 0.50 (55%) in r²SCAN+rVV10, 0.35 (39%) in optB88-vdW and 0.16 (18%) in RPBE. On average rev-vdW-DF2 put the 7 from the gas 0.56 eV (77%) too low, the 5 splittings on the surface 0.29 eV (31%) too low and the 3 recombinations 0.28 eV (22%) too high. In rev-vdW-DF2, 29 differences between them of over 0.2 eV (0.87 on average) were 58% off, and 86% had the right sign. So rev-vdW-DF2 missed our pass mark (0.2 eV and 25%, with differences under 50% off and 85% right in sign). RPBE met it. Trends between faces are barely tested. No measured case had a halogen, a precursor or a large ligand, or was on Mo or a silicide. That check is of clean faces. Among spectators only two values were checked, water's binding among O on Ru and CO's barrier to burning among O on Rh (with 0.44 of a layer, against the measured 0.5), and the mean absolute error was 0.18 eV (20% of the mean size) in rev-vdW-DF2, 0.33 (37%) in r²SCAN+rVV10, 0.18 (21%) in optB88-vdW and 0.27 (30%) in RPBE. These are too few for a pass."], "members": [{"member": "none", "note": "The Mo–Br distance is already 3.33 Å in the minimum before this saddle, which is past what counts as a bond.", "rev-vdW-DF2": 1.26, "r²SCAN+rVV10": 1.36, "optB88-vdW": 1.29, "RPBE": 1.15}, {"member": "H*, 9 in the cell, or 7.3 a nm²", "note": "Its own record lists doubts. ", "rev-vdW-DF2": 1.4, "r²SCAN+rVV10": 1.56, "optB88-vdW": 1.36, "RPBE": 1.07}], "agreement": {"margin": 0.05, "all methods but RPBE": {"on_each_member's_sign": {"agree": 2, "disagree": 0}, "on_each_pair's_order": {"agree": 1, "disagree": 0}}, "all methods": {"on_each_member's_sign": {"agree": 2, "disagree": 0}, "on_each_pair's_order": {"agree": 0, "disagree": 1}}, "r²SCAN+rVV10 against rev-vdW-DF2": {"on_each_member's_sign": {"agree": 2, "disagree": 0}, "on_each_pair's_order": {"agree": 1, "disagree": 0}, "mean_difference": 0.13, "mean_absolute_difference_as_percent_of_the_mean_size": 9.8, "mean_absolute_difference_in_changes_between_members_as_percent_of_their_mean_size": 42.9}, "optB88-vdW against rev-vdW-DF2": {"on_each_member's_sign": {"agree": 2, "disagree": 0}, "on_each_pair's_order": {"agree": 1, "disagree": 0}, "mean_difference": -0.005, "mean_absolute_difference_as_percent_of_the_mean_size": 2.6, "mean_absolute_difference_in_changes_between_members_as_percent_of_their_mean_size": 50.0}, "RPBE against rev-vdW-DF2": {"on_each_member's_sign": {"agree": 2, "disagree": 0}, "on_each_pair's_order": {"agree": 0, "disagree": 1}, "mean_difference": -0.22, "mean_absolute_difference_as_percent_of_the_mean_size": 16.5, "mean_absolute_difference_in_changes_between_members_as_percent_of_their_mean_size": 157.1}}}]}